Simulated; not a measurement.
{"formula": "C5H2F4N2", "space_group": "P2_1/c", "property": "band gap", "method": {"name": "HSE06, without phonons or spin–orbit coupling, but for the values that name the coupling", "program": "dft", "known_error": "In our tests on crystals of molecules or rare-gas atoms, HSE06's gap was 2 to 4.6 eV narrower than our G₀W₀'s and 3.8 narrower than one measured band gap, though 0.3 above one edge of absorption."}, "notes": ["Coordinates of k are in the reciprocal axes of the conventional cell."], "values": {"band_gap_eV": 4.92, "gap_type": "direct", "valence_top_at": "Γ", "conduction_bottom_at": "Γ", "least_direct_gap_eV": 4.92, "band_gap_with_spin_orbit_eV": 4.92}, "structure": {"cell": {"a": 5.94, "b": 13.038, "c": 7.101, "beta": 97.33}, "sites": [["C", "4e", 0.0379, 0.0886, 0.2068], ["C", "4e", 0.0804, 0.1912, 0.1873], ["C", "4e", 0.158, 0.5568, 0.2173], ["C", "4e", 0.2354, 0.7372, 0.1914], ["C", "4e", 0.2945, 0.637, 0.165], ["H", "4e", 0.1026, 0.0991, 0.7268], ["H", "4e", 0.3561, 0.0617, 0.6499], ["N", "4e", 0.0516, 0.7345, 0.7637], ["N", "4e", 0.2078, 0.042, 0.6942], ["F", "4e", 0.1801, 0.0167, 0.1559], ["F", "4e", 0.2656, 0.2205, 0.113], ["F", "4e", 0.3669, 0.6881, 0.6382], ["F", "4e", 0.4805, 0.6136, 0.0833]], "relaxed_in": "r²SCAN+rVV10", "starting_structure": "a measured one from the Crystallography Open Database"}, "ground_state": {"method": "r²SCAN+rVV10", "program": "dft", "energy_above_hull_meV_per_atom": 248, "band_gap_eV": 4.08, "magnetic_order": "none"}, "notes_on_the_results": {"notes": ["The valence bands are as high at the zone-boundary point k = (0, 0.5, 0), to within 0.01 eV.", "Spin–orbit coupling doesn't change the gap in r²SCAN on this structure, and so is taken not to change HSE06's.", "The remaining notes are on the crystal's structure and ground state.", "Its volume ends 10% smaller than in the measured structure from which it began. The calculation leaves out thermal and zero-point expansion."]}, "run_times": {"this_property": ["HSE06 single point with band energies (52 atoms, 12 k-points, bands at 7 k-points): 53 s on 16 vCPUs (Intel Xeon).", "r²SCAN single point, 2 runs (52 atoms): 5 s (18 k-points) and 13 s (80 k-points) on 16 vCPUs (AMD EPYC).", "r²SCAN single point with band energies, 3 runs (52 atoms, 18 k-points): from 6 s (bands at 10 k-points) to 39 s (bands at 78 k-points) on 16 vCPUs, summing to 62 s.", "r²SCAN+SOC single point with band energies (52 atoms, 18 k-points, with a search for the band edges over many further k-points): 26 s on 16 vCPUs (AMD EPYC).", "Together these used 42 vCPU-minutes.", "Of these, the runs added for a study of the band edges with spin–orbit coupling (methods run: r²SCAN, r²SCAN+SOC) used 28 vCPU-minutes.", "A calculation may also rest on runs that weren't added for it."]}}